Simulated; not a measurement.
{"formula": "As2S3", "space_group": "R-3m", "property": "lattice thermal conductivity", "of": {"temperature_K": 300}, "method": {"name": "harmonic phonons by finite displacements in r²SCAN+rVV10", "program": "Our DFT code for the forces and phonopy 4.13 for the interpolation, with our own scripts for the force constants and sums", "known_error": "In our tests of r²SCAN, 11 of 136 crystals with a measured structure had an imaginary mode, and in 7 crystals whose lowest mode was at 20i to 73i cm⁻¹, VASP's lay within 9 cm⁻¹ of it."}, "notes": ["Wavevectors q are in the reciprocal axes of the conventional cell."], "caution": "Some of these results are doubtful; see the notes after them.", "values": {"conductivity_W_per_m_K": null}, "structure": {"cell": {"a": 3.609, "c": 27.071}, "sites": [["As", "6c", 0, 0, 0.3955], ["S", "3a", 0, 0, 0], ["S", "6c", 0, 0, 0.2211]], "relaxed_in": "r²SCAN+rVV10", "starting_structure": "a calculated one from the Open Quantum Materials Database"}, "ground_state": {"method": "r²SCAN+rVV10", "program": "our DFT code", "energy_above_hull_meV_per_atom": 100, "magnetic_order": "none"}, "notes_on_the_results": {"notes": ["No conductivity was calculated, since the Boltzmann equation needs every phonon to be real.", "There are imaginary modes at 4 of the 4 wavevectors that were calculated. The lowest calculated mode is 91i cm⁻¹ at q = (0, 1/2, 1). It has 85% of its kinetic energy on As and 15% on S. As moves furthest. So the crystal would distort at 0 K, unless zero-point motion prevents it. Heat can make such a structure stable, which harmonic phonons can't show.", "The remaining notes are on the crystal's structure and ground state.", "The crystal lies 100 meV per atom above another structure of this formula, a measured one (COD 9008211) in space group P2_1/c.", "At its size, the gap in r²SCAN+rVV10 is typically 20 to 40% too narrow, by our tests, and can be under half the real one."]}, "run_times": {"this_property": ["Our DFT code, r²SCAN+rVV10 single point (5 atoms, 784 k-points): 11 s on 4 vCPUs (Intel Xeon).", "Our DFT code, r²SCAN+rVV10 single point, 21 runs: from 8 s to 31 s (both of those: 10 atoms, 392 k-points) on 16 vCPUs, summing to 6.8 min.", "Our DFT code, r²SCAN DFPT permittivity and Born charges with their ground state (5 atoms, 338 k-points, 800-point k-mesh for the density and further k-points of its own for the field's response): 18 s on 16 vCPUs (AMD EPYC).", "phonopy, phonon spectrum and thermal properties from given force constants (5 atoms): 2 s on 4 vCPUs (Intel Xeon).", "phonopy, phonon density of states from given force constants (5 atoms): 2 s on 4 vCPUs (Intel Xeon).", "Together these used 1.9 vCPU-hours."]}}